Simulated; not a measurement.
{"formula": "BaCaSi", "space_group": "P-62m", "property": "plasma frequency and Fermi velocity", "method": {"name": "r²SCAN", "program": "The DFT code and BoltzTraP2 26.3.1", "known_error": "In our tests on 28 metals, its plasma frequencies missed the measured ones by 13% in the median and were mostly too high, most of all in the magnets Fe and FeSn, at 1.7 and 2.6 times the measured."}, "caution": "Some of these results are doubtful; see the notes after them.", "values": {"plasma_frequency_eV": null, "rms_fermi_velocity_1e5_m_per_s": null, "resistivity_times_mean_free_path_1e-16_ohm_m2": null}, "structure": {"cell": {"a": 8.241, "c": 5.078}, "sites": [["Ba", "3f", 0.417, 0, 0], ["Ca", "3g", 0.74, 0, 0.5], ["Si", "1a", 0, 0, 0], ["Si", "2d", "1/3", "2/3", 0.5]], "relaxed_in": "r²SCAN", "starting_structure": "a calculated one from the Open Quantum Materials Database"}, "ground_state": {"method": "r²SCAN", "program": "dft", "energy_above_hull_meV_per_atom": 58, "magnetic_order": "none"}, "notes_on_the_results": {"notes": ["BoltzTraP2 interpolated the bands from 7104 irreducible k-points. The sums over the Fermi surface are at 300 K, without spin–orbit coupling. The plasma frequency is Drude's, unscreened. All electrons are taken to have one mean free path λ, which isn't calculated. Correlations that make electrons heavier are left out. The figures below failed a check, so they are only a guide, and aren't given as values.", "The plasma frequency is 0.18 eV in the ab plane and 0.56 along c, with a root mean square of 0.35. The root-mean-square velocity is 4.25 × 10⁵ m/s. On their own k-mesh, these sums have 0.009 states per eV and atom at the Fermi level.", "The resistivity times λ is 4800 × 10⁻¹⁶ Ω m² in the ab plane and 792 along c, with a harmonic mean of 1800. A product of over 999 isn't given as a value, since it is only rough, and the k-mesh's noise can make it far too low.", "With under 0.02 states per eV and atom at the Fermi level the sums are unsure, since the k-meshes may miss or misjudge such small pockets of carriers. The valence and conduction bands overlap by next to nothing, if at all, so the number of carriers depends strongly on the temperature.", "A plasma frequency under 0.2 eV may be mostly the k-mesh's noise.", "The remaining notes are on the crystal's structure and ground state.", "The crystal lies 58 meV per atom above another structure of this formula, one from the Materials Project in space group Pnma.", "The ground state's bands, in r²SCAN, touch or overlap only slightly, and that functional can close a real gap."]}, "run_times": {"this_property": ["r²SCAN single point with band energies, 2 runs (9 atoms, 96 k-points): 16 s (bands at 35 k-points) and 28 s (bands at 70 k-points) on 4 vCPUs (Intel Xeon).", "r²SCAN single point with band energies, 13 runs (9 atoms, 96 k-points): from 12 s (bands at 160 k-points) to 1.7 min (bands at 2,368 k-points) on 16 vCPUs, summing to 8.0 min.", "BoltzTraP2, band interpolation and Boltzmann transport, 6 runs (9 atoms, 4 bands): from 2 s (35 irreducible k-points) to 55 s (2,600 irreducible k-points) on 4 vCPUs (AMD EPYC), summing to 72 s.", "BoltzTraP2, band interpolation and Boltzmann transport (9 atoms, 4 bands, 7,104 irreducible k-points): 5.2 min on 32 vCPUs (AMD EPYC).", "Together these used 5.0 vCPU-hours."]}}